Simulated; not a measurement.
{"formula": "Rb3Ce2HfSe6", "space_group": "C2/m", "property": "altermagnetism and spin splitting", "method": {"name": "r²SCAN+rVV10", "program": "dft", "known_error": "Its classing of a given order agreed with a second analysis for all 137 antiferromagnets in our tests, so it is as sure as the calculated order and structure."}, "notes": ["The values leave out spin–orbit coupling.", "The remaining notes are on the crystal's structure and ground state.", "r²SCAN leaves the 4f electron of trivalent Ce at the Fermi level, which can make an insulator a metal. A partly filled 4f shell has several states in r²SCAN, and a calculation can end in one that is up to 0.1 eV per atom above the lowest.", "r²SCAN+rVV10 can give a metal moments that are too large, or that the real one lacks, and can choose the wrong order."], "caution": "The crystal's structure or ground state is in some doubt; see the notes after the results.", "structure": {"cell": {"a": 7.316, "b": 12.671, "c": 8.272, "beta": 107.23}, "sites": [["Rb", "2a", 0, 0, 0], ["Rb", "4g", 0, 0.3268, 0], ["Ce", "4h", 0, 0.1659, 0.5], ["Hf", "2d", 0, 0.5, 0.5], ["Se", "4i", 0.261, 0, 0.7012], ["Se", "8j", 0.2197, 0.3465, 0.6986]], "relaxed_in": "r²SCAN+rVV10", "starting_structure": "a calculated one from the Alexandria database"}, "values": {"is_altermagnet": false, "largest_spin_moment_within_a_sphere_μB": 1.1}, "ground_state": {"method": "r²SCAN+rVV10", "program": "dft", "energy_above_hull_meV_per_atom": 49, "magnetic_order": "antiferromagnetic", "kind_of_order_is_decided_in_this_method": false}, "notes_on_the_results": {"notes": ["In the calculated order, spins are parallel out to 7.32 Å, and opposed in all of the Ce–Ce pairs at 8.27 Å and in none at 8.44 Å. The real crystal's pattern can be another.", "It isn't an altermagnet, since a translation takes one spin's atoms to the other's, which makes the two spins' bands the same at every k-point. None of the orders that were searched is one.", "The remaining notes are on the crystal's structure and ground state.", "The magnetic order is undecided, since the lowest states are too close to rank with confidence.", "The ground state's Fermi level lies about 0.3 eV above a gap of about 0.4 eV, with 2 electrons between them for every 24 atoms."]}}